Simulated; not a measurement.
{"formula": "La3SbTe2", "space_group": "P-3m1", "property": "band gap", "method": {"name": "HSE06, without phonons or spin–orbit coupling", "program": "dft", "known_error": "In our tests HSE06 closed several narrow gaps, of up to 0.3 eV, and an optical one of 0.75 eV. A zero can also be false where the real crystal has a lower symmetry."}, "notes": ["The calculation keeps the crystal's symmetry, so it could miss a gap that needs orbitals or charges to order, or atoms to pair."], "caution": "The crystal's structure or ground state is in some doubt; see the notes after the results.", "values": {"band_gap_eV": 0.0, "band_gap_with_spin_orbit_eV": null}, "structure": {"cell": {"a": 4.585, "c": 11.237}, "sites": [["La", "1a", 0, 0, 0], ["La", "2d", "1/3", "2/3", 0.3378], ["Sb", "1b", 0, 0, 0.5], ["Te", "2d", "1/3", "2/3", 0.8334]], "relaxed_in": "r²SCAN+rVV10", "starting_structure": "a calculated one from the Open Quantum Materials Database"}, "ground_state": {"method": "r²SCAN+rVV10", "program": "dft", "energy_above_hull_meV_per_atom": 7, "band_gap_eV": 0.0, "band_gap_with_spin_orbit_eV": 0.0, "magnetic_order": "none"}, "notes_on_the_results": {"notes": ["HSE06 with spin–orbit coupling wasn't run, since so plain a metal would have no gap with it either.", "The remaining notes are on the crystal's structure and ground state.", "The crystal lies 7 meV per atom above another structure of this formula, one from Alexandria in space group Immm."]}, "run_times": {"this_property": ["HSE06 single point with band energies (6 atoms, 72 k-points, bands at 5 k-points): 23 s on 16 vCPUs (AMD EPYC)."]}}